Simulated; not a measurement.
{"formula": "Tl4VSe4", "space_group": "I-42m", "property": "orbital make-up of the electronic states", "method": {"name": "r²SCAN+rVV10, with Löwdin's projections of the states", "program": "our DFT code", "known_error": "In our tests on 61 crystals, our DFT code and VASP agreed within 0.05 eV on a centre and 1 point on a share nine times in ten, but another choice of orbitals often changes a share by 10 to 60% of itself, and typically moves a centre by 0.1 eV, or by 0.3 for an early metal's d and 0.7 for a metal's p."}, "notes": ["Our DFT code projects the states on free atoms' orbitals, made orthogonal by Löwdin's method, and our own script averages over energy, so counts and shares are approximate.", "A shell's centre is the mean energy of the middle 80% of its filled states, over all its element's atoms, and its marks are the means around their 10% and 90% points. Its count includes its share of the bonds, so a formally empty shell has one too.", "Energies are from the Fermi level, and states are counted down to −17 eV. A shell may have gaps between its marks, so its centre is a mean and needn't be a level. Weight in a distant band can pull a mark far out, and the centre too.", "Densities of states are of both spins, and are converged to about 5%, except beside narrow peaks and in dips. Those at the Fermi level are averaged over about 0.1 eV, so beside a steep edge they take in its tail.", "The rest of the states lies in shells that aren't named, such as most elements' outer s, or in no orbital, as between the atoms. Most metals' empty p shells aren't projected on, so their neighbours' counts and shares take in part of that weight.", "These states are calculated without spin–orbit coupling, which would split Se 4p and Tl 6p.", "The remaining notes are on the crystal's structure and ground state.", "r²SCAN+rVV10 can give a metal moments that are too large, or that the real one lacks, and can choose the wrong order."], "caution": "The crystal's structure or ground state is in some doubt; see the notes after the results.", "structure": {"cell": {"a": 7.594, "c": 10.589}, "sites": [["Tl", "4c", 0, 0.5, 0], ["Tl", "4e", 0, 0, 0.3395], ["V", "2a", 0, 0, 0], ["Se", "8i", 0.1793, 0.1793, 0.1282]], "relaxed_in": "r²SCAN+rVV10", "starting_structure": "a calculated one from the Alexandria database"}, "values": {"filled_shells": {"Tl 6s": {"electrons_per_atom": 1.8, "centre_eV": -5.51, "lower_mark_eV": -7.1, "upper_mark_eV": -1.8}, "Tl 6p": {"electrons_per_atom": 1.0, "centre_eV": null, "lower_mark_eV": null, "upper_mark_eV": -2.1}, "V 3d": {"electrons_per_atom": 3.7, "centre_eV": -2.41, "lower_mark_eV": -5.1, "upper_mark_eV": -0.3}, "Se 4p": {"electrons_per_atom": 4.5, "centre_eV": -3.06, "lower_mark_eV": -5.4, "upper_mark_eV": -1.8}}, "states_at_the_fermi_level_per_eV_per_atom": 0.25, "mean_states_per_eV_per_atom_in_ranges_from_the_fermi_level": {"−1.5 to 0 eV": 0.15, "−0.3 to 0 eV": 0.29, "0 to 0.3 eV": 0.24, "0 to 1.5 eV": 0.48}, "shares_at_the_fermi_level_percent": {"V 3d": 55, "Se 4p": 31, "Tl 6p": 8, "Tl 6s": 5, "the rest": 2}, "states_at_the_fermi_level_per_eV_per_atom_of_its_element": {"Tl 6s": 0.026, "Tl 6p": 0.044, "V 3d": 1.22, "Se 4p": 0.17}}, "ground_state": {"method": "r²SCAN+rVV10", "program": "our DFT code", "energy_above_hull_meV_per_atom": 105, "magnetic_order": "ferromagnetic"}, "notes_on_the_results": {"notes": ["Part of Tl 6p lies far down, among the s bands, which pull its lower mark down to −13.3 eV, and can pull its centre too, which comes out at −4.56 eV, so neither is given as a value.", "Within 1.5 eV of the Fermi level the density of states, per eV and atom and averaged over about 0.1 eV, is highest (1.09) at +1.00 eV. Unaveraged, it is under 0.002, as in a gap or a very light band, from about −1.07 to −0.42 eV.", "The remaining notes are on the crystal's structure and ground state.", "The crystal's strongest bonds, judged by their lengths, formed layers before its relaxation, and now form a three-dimensional network.", "The V ions lie on a symmetry axis and, by a rough count from the net moment, may have their d level partly filled, and no run started from a Jahn–Teller distortion that alternates from ion to ion. So r²SCAN+rVV10 could have missed a gap that needs such a distortion, or an order of the orbitals or charges."]}, "run_times": {"this_property": ["Our DFT code, r²SCAN+rVV10 single point with density of states (9 atoms, 7×7×7 k-mesh, 12×12×12 k-mesh for the density of states, spin-polarised): 3.5 min on 16 vCPUs (Intel Xeon)."]}}